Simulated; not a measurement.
{"formula": "Sc8RhCu2", "space_group": "C2/m", "property": "orbital make-up of the electronic states", "method": {"name": "r²SCAN, with Löwdin's projections of the states", "program": "our DFT code", "known_error": "In our tests on 61 crystals, our DFT code and VASP agreed within 0.05 eV on a centre and 1 point on a share nine times in ten, but another choice of orbitals often changes a share by 10 to 60% of itself, and typically moves a centre by 0.1 eV, or by 0.3 for an early metal's d and 0.7 for a metal's p."}, "notes": ["Our DFT code projects the states on free atoms' orbitals, made orthogonal by Löwdin's method, and our own script averages over energy, so counts and shares are approximate.", "A shell's centre is the mean energy of the middle 80% of its filled states, over all its element's atoms, and its marks are the means around their 10% and 90% points. Its count includes its share of the bonds, so a formally empty shell has one too.", "Energies are from the Fermi level, and states are counted down to −12 eV, or −17 for Sc 3d. A shell may have gaps between its marks, so its centre is a mean and needn't be a level. Weight in a distant band can pull a mark far out, and the centre too.", "Densities of states are of both spins, and are converged to about 5%, except beside narrow peaks and in dips. Those at the Fermi level are averaged over about 0.1 eV, so beside a steep edge they take in its tail.", "The rest of the states lies in shells that aren't named, such as most elements' outer s, or in no orbital, as between the atoms. Most metals' empty p shells aren't projected on, so their neighbours' counts and shares take in part of that weight.", "The d shell of Sc is wide enough to take in part of the neighbours' states, so its weight in the filled states and at the Fermi level can be too high."], "caution": "The crystal's structure or ground state is in some doubt; see the notes after the results.", "values": {"filled_shells": {"Sc 3d": {"electrons_per_atom": 1.9, "centre_eV": -1.41, "lower_mark_eV": -3.5, "upper_mark_eV": -0.3}, "Rh 4d": {"electrons_per_atom": 8.4, "centre_eV": -3.03, "lower_mark_eV": -3.4, "upper_mark_eV": -2.5}, "Cu 3d": {"electrons_per_atom": 9.6, "centre_eV": -3.54, "lower_mark_eV": -3.7, "upper_mark_eV": -3.3}}, "states_at_the_fermi_level_per_eV_per_atom": 0.43, "mean_states_per_eV_per_atom_in_ranges_from_the_fermi_level": {"−1.5 to 0 eV": 0.78, "−0.3 to 0 eV": 0.53, "0 to 0.3 eV": 0.61, "0 to 1.5 eV": 1.33}, "shares_at_the_fermi_level_percent": {"Sc 3d": 76, "Rh 4d": 3, "Cu 3d": 2, "the rest": 19}, "states_at_the_fermi_level_per_eV_per_atom_of_its_element": {"Sc 3d": 0.45, "Rh 4d": 0.14, "Cu 3d": 0.046}}, "structure": {"cell": {"a": 15.849, "b": 4.752, "c": 6.254, "beta": 108.93}, "sites": [["Sc", "4i", 0.094, 0, 0.4477], ["Sc", "4i", 0.1689, 0, 0.9756], ["Sc", "4i", 0.3052, 0, 0.6909], ["Sc", "4i", 0.4696, 0, 0.2122], ["Rh", "2a", 0, 0, 0], ["Cu", "4i", 0.3184, 0, 0.293]], "relaxed_in": "r²SCAN", "starting_structure": "a calculated one from the Alexandria database"}, "ground_state": {"method": "r²SCAN", "program": "our DFT code", "energy_above_hull_meV_per_atom": 4, "magnetic_order": "antiferromagnetic", "kind_of_order_is_decided_in_this_method": false}, "notes_on_the_results": {"notes": ["Within 1.5 eV of the Fermi level the density of states, per eV and atom and averaged over about 0.1 eV, is highest (2.07) at +1.20 eV. Within 1.5 eV of the Fermi level it is lowest (0.40) at −0.05 eV.", "The remaining notes are on the crystal's structure and ground state.", "The magnetic order is undecided, since the lowest states are too close to rank with confidence. Only some starts reach its moments, and DFT often gives such a metal moments that the real one lacks, so this one's may not be real."]}, "run_times": {"this_property": ["Our DFT code, r²SCAN single point with density of states (22 atoms, 192 k-points, 1,350-point k-mesh for the density of states, spin-polarised): 4.6 min on 16 vCPUs (AMD EPYC)."]}}